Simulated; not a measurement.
{"series": "The residual resistivity of Rh2Si (space group Pnma) with defects, about 6 for each 100 of all the crystal's sites", "what_changes": "the defect", "about": "These values are gathered from the members' own records, and the series may have further members that aren't given here. A pair of members is compared in the methods that have both. The methods disagree on it if two put it in opposite orders, each by more than any stated margin, and it's otherwise too close to tell if one is within that margin. Signs are counted likewise. A percentage is null where the mean size is within the margin. Agreement between methods doesn't show that they're right.", "quantities": [{"quantity": "the residual resistivity, in µΩ·cm", "methods_and_checks": ["The Kubo–Greenwood formula on plane-wave DFT in VASP, with our own extrapolation from an added scattering rate η to none, in three random supercells of about 200 sites, with their atoms at rest after relaxations by a learned potential and then PBEsol. The cells' scatter leaves a value unsure by several per cent or more, in all the methods alike, so close members' order is unsure. We didn't calculate whether a crystal would hold so much disorder. We compared about 680 of our results with about 3 defects for each 100 sites, in PBEsol, with the dilute limit by another method and program, which they needn't match exactly. In hosts with ample carriers, about 530 defects with no spin gave a median of 0.99 times that limit, with four fifths between 0.78 and 1.22 times, and all between 0.3 and 2.5. Another 70 weak scatterers, whose limit is under 5 µΩ·cm, gave 0.8 to 2.3 times, and 34 that were run with spin 0.2 to 1.9. In semimetals and other hosts with few carriers, 46 gave 0.1 to 3.3 times. That leaves out the cases that we call unresolved and ten whose guests lay in another place, and no larger amount was compared. The functionals share these errors, so their spread is no bound on them. This method narrowly passed its lab check on crystals. r²SCAN (or PBEsol, for three with moments) was off by a factor of 1.32 on average, where our limit for passing is 1.35, against the measured residual resistivities of 21 crystals with 2 to 26% of vacancies or solutes. It gave 0.6 to 1.3 times the measured value, but 3.5 times for one nitride whose perfect crystal is unstable. It put in the right order all ten pairs that differ only in amount, and whose measured values differ by over 20%. None had interstitials or exchanged atoms, and none was of NiAl, TiN, Ru, Mo, Rh or Ir."], "members": [{"member": "Rh on sites of Si", "note": "The perfect crystal should give zero, but gives 20 µΩ·cm in r²SCAN, 21 µΩ·cm in PBEsol and 21 µΩ·cm in LDA, as the fit can take low transitions between a crystal's own bands for scattering, and a distorted host may truly scatter. But these cells' spectrum in PBEsol is flat on average up to 0.3 eV, and each method's value is within 10% of what its lowest 0.05 eV gives with no fit, so the fit probably doesn't err so here. Even with no defects, the shaken crystal's atoms ended 0.04 Å (rms) from the sites that another functional gave, so the host is unstable, or its structure depends on the functional. Its own distortion is in these values and in the perfect crystal's.", "r²SCAN": 107.0, "PBEsol": 106.0, "LDA": 106.0}, {"member": "Si on sites of Rh", "note": "The perfect crystal should give zero, but gives 20 µΩ·cm in r²SCAN, 21 µΩ·cm in PBEsol and 21 µΩ·cm in LDA, as the fit can take low transitions between a crystal's own bands for scattering, and a distorted host may truly scatter. This value may be too high by about as much. Even with no defects, the shaken crystal's atoms ended 0.04 Å (rms) from the sites that another functional gave, so the host is unstable, or its structure depends on the functional. Its own distortion is in these values and in the perfect crystal's.", "r²SCAN": 166.0, "PBEsol": 164.0, "LDA": 162.0}, {"member": "vacancies on sites of Rh", "note": "The perfect crystal should give zero, but gives 20 µΩ·cm in r²SCAN, 21 µΩ·cm in PBEsol and 21 µΩ·cm in LDA, as the fit can take low transitions between a crystal's own bands for scattering, and a distorted host may truly scatter. This value may be too high by about as much. Even with no defects, the shaken crystal's atoms ended 0.04 Å (rms) from the sites that another functional gave, so the host is unstable, or its structure depends on the functional. Its own distortion is in these values and in the perfect crystal's.", "r²SCAN": 121.0, "PBEsol": 119.0, "LDA": 118.0}, {"member": "vacancies on sites of Si", "note": "The perfect crystal should give zero, but gives 20 µΩ·cm in r²SCAN, 21 µΩ·cm in PBEsol and 21 µΩ·cm in LDA, as the fit can take low transitions between a crystal's own bands for scattering, and a distorted host may truly scatter. This value may be too high by about as much. Even with no defects, the shaken crystal's atoms ended 0.04 Å (rms) from the sites that another functional gave, so the host is unstable, or its structure depends on the functional. Its own distortion is in these values and in the perfect crystal's.", "r²SCAN": 85.9, "PBEsol": 85.8, "LDA": 85.5}], "agreement": {"margin": 2.0, "all methods": {"on_each_member's_sign": {"agree": 4, "disagree": 0}, "on_each_pair's_order": {"agree": 6, "disagree": 0}}, "PBEsol against r²SCAN": {"on_each_member's_sign": {"agree": 4, "disagree": 0}, "on_each_pair's_order": {"agree": 6, "disagree": 0}, "mean_difference": -1.28, "mean_absolute_difference_as_percent_of_the_mean_size": 1.1, "mean_absolute_difference_in_changes_between_members_as_percent_of_their_mean_size": 2.6}, "LDA against r²SCAN": {"on_each_member's_sign": {"agree": 4, "disagree": 0}, "on_each_pair's_order": {"agree": 6, "disagree": 0}, "mean_difference": -2.1, "mean_absolute_difference_as_percent_of_the_mean_size": 1.8, "mean_absolute_difference_in_changes_between_members_as_percent_of_their_mean_size": 5.0}}}]}